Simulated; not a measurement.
{"formula": "Rb2PbMgBr6", "space_group": "P2_1/c", "property": "Bader charges", "method": {"name": "r²SCAN+rVV10, with Bader's analysis of the density", "program": "our DFT code", "known_error": "In our tests on over 100 crystals, our DFT code's and VASP's mean charges of an element differed by 0.01 e in the median, and by about 0.3 e at most, in perchlorates, where our DFT code's match a calculation with all the electrons."}, "notes": ["A Bader charge is not an oxidation state: in a salt it's usually smaller, and in an alloy it also counts how the atoms share the space.", "Our own script averages the atoms' charges, and gives any maximum of the density on a bond between two like atoms of a non-metal or metalloid to those atoms.", "The values leave out spin–orbit coupling.", "The remaining notes are on the crystal's structure and ground state.", "Without spin–orbit coupling, the gap in r²SCAN+rVV10 of a halide of Tl or Pb is typically about 10% too narrow.", "With spin–orbit coupling a gap in r²SCAN+rVV10 is usually too narrow, so it needn't be nearer the real one than the gap without."], "structure": {"cell": {"a": 7.584, "b": 7.947, "c": 13.375, "beta": 124.44}, "sites": [["Rb", "4e", 0.2761, 0.0726, 0.752], ["Pb", "2a", 0, 0, 0], ["Mg", "2d", 0.5, 0, 0.5], ["Br", "4e", 0.1831, 0.009, 0.2649], ["Br", "4e", 0.2483, 0.6827, 0.0403], ["Br", "4e", 0.3617, 0.2126, 0.0404]], "relaxed_in": "r²SCAN+rVV10", "starting_structure": "a calculated one from the Alexandria database"}, "values": {"mean_charges_e": {"Rb": 0.86, "Pb": 1.21, "Mg": 1.72, "Br": -0.77}, "mean_basin_volumes_Å3": {"Rb": 28.8, "Pb": 24.6, "Mg": 6.0, "Br": 40.5}}, "ground_state": {"method": "r²SCAN+rVV10", "program": "our DFT code", "energy_above_hull_meV_per_atom": 22, "magnetic_order": "none"}, "run_times": {"this_property": ["Our DFT code, r²SCAN+rVV10 single point with Bader charges (20 atoms, 75 k-points): 24 s on 16 vCPUs (Intel Xeon)."]}}